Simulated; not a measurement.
{"formula": "UO3", "space_group": "P2_12_12_1", "property": "spin–orbit splittings at the band edges", "method": {"name": "r²SCAN with spin–orbit coupling", "program": "dft", "known_error": "In our tests on 11 semiconductors with no atom heavier than tellurium, r²SCAN's split-off energies were typically 5% under the measured ones (in Carrier and Wei, arXiv:cond-mat/0403409), while its gaps are usually too narrow, and its spin splittings have had only one test against measurement (Sakano et al., arXiv:1205.3005)."}, "notes": ["The bands, and so the gap, were made self-consistent with spin–orbit coupling, with no atom moved.", "Coordinates of k are in the reciprocal axes of the conventional cell.", "The remaining notes are on the crystal's structure and ground state.", "The measured crystal that matches it was made under high pressure, and may be only metastable at normal pressure.", "A real form can lie above another if it is made at high pressure or temperature. DFT can also misrank two forms, as r²SCAN puts rutile above anatase, and hcp Co above bcc.", "Where empty 5f levels set the gap, that in r²SCAN can be far narrower than a hybrid functional's, and we haven't tested it against measurement.", "With spin–orbit coupling a gap in r²SCAN is usually too narrow, so it needn't be nearer the real one than the gap without."], "caution": "Some of these results are doubtful; see the notes after them.", "values": {"r²SCAN_gap_without_the_coupling_eV": 2.29, "r²SCAN_gap_with_the_coupling_eV": 1.82, "valence_top_at": "near k = (0, 0, 0.44)", "conduction_bottom_at": "near k = (0.42, 0.28, 0)", "valence_spin_splitting_meV": 27, "valence_spin_splitting_coefficient_α_eV_Å": 0.26, "conduction_spin_splitting_meV": 29}, "measured": ["Measured on UO3 (Pm-3m): band gap 2.17 eV (experimental value quoted from Idriss).", "Measured on UO3 (phase not stated): band gap 2.3 eV."], "structure": {"cell": {"a": 5.242, "b": 5.485, "c": 7.507}, "sites": [["U", "4a", 0.2168, 0.1205, 0.1836], ["O", "4a", 0.0391, 0.8608, 0.0909], ["O", "4a", 0.0773, 0.6167, 0.7477], ["O", "4a", 0.0857, 0.8688, 0.426]], "relaxed_in": "r²SCAN", "starting_structure": "a measured one from the Crystallography Open Database"}, "ground_state": {"method": "r²SCAN", "program": "dft", "energy_above_hull_meV_per_atom": 22, "magnetic_order": "none"}, "notes_on_the_results": {"notes": ["r²SCAN's gap with the coupling, 1.82 eV, is well under HSE06's with spin–orbit coupling, 3.33, which can make the spin splittings many times too large.", "Without the coupling, neither edge is a threefold level that lies clear of the other bands, so no split-off energy is given.", "Spins at the valence edge: the band's two branches lie 27 meV apart. The edge lies 0.052 Å⁻¹ from the zone-boundary point k = (0, 0, 0.5), where time reversal makes them meet, and 6.8 meV higher than the band there. Near that point they part by 2αk, with a linear coefficient α of 0.26 eV Å along [0 0 1] and next to nothing across it. The spins keep mostly to one axis, along [0 0 1]. Their component along it makes up 100% of their squared length, with each direction of k weighted by its splitting squared. Rashba's pattern makes up 0% of the spins' squared length, with the same weights.", "Spins at the conduction edge: the band's two branches lie 29 meV apart, with their spins along [1 0 0]. The edge is a valley away from the k-points at which time reversal makes them meet, so it has no linear coefficient. Of such points the band comes nearest to the edge at the zone-boundary point k = (0.5, 0, 0), 16 meV higher, near which its branches part by 2αk, with α of 0.09 eV Å along [1 0 0] and next to nothing across it.", "The remaining notes are on the crystal's structure and ground state.", "The crystal lies 22 meV per atom above another structure of this formula, one from our own calculations in space group I4/mmm."]}, "run_times": {"this_property": ["r²SCAN+SOC single point with band energies (16 atoms, 54 k-points, with a search for the band edges over many further k-points): 5.8 min on 16 vCPUs (AMD EPYC)."]}}